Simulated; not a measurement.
{"formula": "Mg4Ga5", "space_group": "C2/m", "property": "Bader charges", "method": {"name": "r²SCAN, with Bader's analysis of the density", "program": "our DFT code", "known_error": "In our tests on over 100 crystals, our DFT code's and VASP's mean charges of an element differed by 0.01 e in the median, and by about 0.3 e at most, in perchlorates, where our DFT code's match a calculation with all the electrons."}, "notes": ["Sites are numbered by element in the order of the structure's list, and are given only where an element's atoms differ by 0.05 e or more.", "A Bader charge is not an oxidation state: in a salt it's usually smaller, and in an alloy it also counts how the atoms share the space.", "Our own script averages the atoms' charges, and gives any maximum of the density on a bond between two like atoms of a non-metal or metalloid to those atoms.", "Electrons between the atoms, as in an electride, count as an atom's unless the density has a maximum there."], "structure": {"cell": {"a": 9.62, "b": 4.211, "c": 9.605, "beta": 118.16}, "sites": [["Mg", "4i", 0.0776, 0, 0.3869], ["Mg", "4i", 0.3123, 0, 0.7959], ["Ga", "2a", 0, 0, 0], ["Ga", "4i", 0.3535, 0, 0.1056], ["Ga", "4i", 0.3636, 0, 0.3818]], "relaxed_in": "r²SCAN", "starting_structure": "a calculated one from the Alexandria database"}, "values": {"mean_charges_e": {"Mg": 1.51, "Ga": -1.21}, "charges_of_unlike_sites_e": {"Ga1": -0.72, "Ga2": -0.77, "Ga3": -1.89}, "mean_basin_volumes_Å3": {"Mg": 7.3, "Ga": 28.5}}, "ground_state": {"method": "r²SCAN", "program": "our DFT code", "energy_above_hull_meV_per_atom": 65, "magnetic_order": "none"}, "run_times": {"this_property": ["Our DFT code, r²SCAN single point with Bader charges (9 atoms, 540 k-points): 11 s on 16 vCPUs (AMD EPYC)."]}}